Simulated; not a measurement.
{"formula": "Er3CoSi3", "space_group": "C2/m", "property": "surface energy and work function", "of": {"face": "(2 0 -1)", "termination": "Er, with Er2Si at 0.28 Å beneath it as cut"}, "method": {"name": "r²SCAN on a slab", "program": "our DFT code", "known_error": "In our r²SCAN tests on four faces of Fe and Ni, work functions were 0.25 to 1.0 eV too low, and Fe's mean surface energy matched measurement; other magnets' are untested."}, "notes": ["The slab was started in the crystal's magnetic order, and no other was tried at the face.", "The surface stress is rough: in our test on one face of a metal, it went from 0.8 to 1.9 N/m with the mesh and the thickness.", "The moments are sizes, for each element's outermost atoms, however deep those lie. Each is within a sphere whose radius is about 0.4 of its atom's shortest bond, so a change in that bond at the face changes the value by that alone.", "The cut breaks 17.4 Er–Er (3.42 to 3.57 Å), 15.5 Er–Si (2.92 to 3.09 Å) and 3.9 Er–Co (3.06 Å) bonds per nm², for the two new faces together.", "The slab is bare and stoichiometric. A learned potential (PET-OMat) chose its cut and starting positions, from which r²SCAN relaxed it. A reconstruction may have been missed, and no other thickness was tried.", "The remaining notes are on the crystal's structure and ground state.", "Er is calculated as trivalent, with its 4f electrons held in the core, so their moment and levels are left out. Its PAW file is pslibrary's, regenerated with an added f projector that was set by agreement with VASP.", "r²SCAN puts the magnetic metals Cr, Fe and Co too low in energy beside many of their compounds, so one that has been made can seem unstable, most of all where that element is among its competing phases.", "r²SCAN can give a metal moments that are too large, or that the real one lacks, and can choose the wrong order."], "structure": {"cell": {"a": 10.292, "b": 4.143, "c": 13.332, "beta": 110.88}, "sites": [["Er", "4i", 0.0277, 0, 0.3809], ["Er", "4i", 0.1008, 0, 0.9201], ["Er", "4i", 0.2481, 0, 0.2274], ["Co", "4i", 0.2519, 0, 0.5867], ["Si", "4i", 0.3591, 0, 0.4557], ["Si", "4i", 0.3858, 0, 0.9236], ["Si", "4i", 0.4463, 0, 0.759]], "relaxed_in": "r²SCAN", "starting_structure": "a calculated one from the Materials Project", "slab": {"atoms": 56, "thickness_A": 10.3, "surface_cell": {"a": 4.14, "b": 24.93, "gamma": 90.0}}}, "values": {"surface_energy_J_per_m2": 1.15, "work_function_eV": 2.65, "tensile_surface_stress_averaged_over_directions_N_per_m": 1.1, "outer_atoms_move_out_from_slab_middle_A": {"Er": -0.17}, "moment_within_spheres_of_topmost_atoms_μB": {"Co": 1.09}, "their_moment_within_spheres_in_the_crystal_μB": {"Co": 0.99}}, "ground_state": {"method": "r²SCAN", "program": "our DFT code", "energy_above_hull_meV_per_atom": 2, "magnetic_order_without_4f_moments": "antiferromagnetic"}, "run_times": {"this_property": ["The learned potential PET-OMat, first guess at the structure, which DFT may not use (28 atoms): 15 s on 4 vCPUs (Intel Xeon).", "The learned potential PET-OMat, screening and relaxations of candidate slabs, 4 runs: from 38 s (at most 96 atoms, 1 face) to 2.9 min (at most 96 atoms, 13 faces) on 16 vCPUs, summing to 7.0 min.", "Our DFT code, r²SCAN relaxation in a fixed cell, 5 runs (spin-polarised, cell with vacuum): from 2.1 min (28 atoms, 36 k-points, 5 steps) to 15 min (84 atoms, 12 k-points, 6 steps) on 16 vCPUs (Intel Xeon), summing to 27 min.", "Our DFT code, r²SCAN single point, 7 runs (spin-polarised): from 3.1 min (56 atoms, 42 k-points, cell with vacuum) to 43 min (84 atoms, 30 k-points, cell with vacuum) on 16 vCPUs (Intel Xeon), summing to 68 min.", "Together these used 27 vCPU-hours.", "These runs were for 4 cuts of its faces together."]}}